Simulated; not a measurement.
{"formula": "FrPbSn", "space_group": "P4/nmm", "property": "relaxed structure and formation energy", "method": {"name": "r²SCAN", "program": "dft", "known_error": "On alloys and other crystals with few anions or none in our tests, it missed measured formation enthalpies by 0.05 eV per atom and volumes by 1.5% on average."}, "notes": ["A learned potential took the relaxation's first steps, and DFT finished it. No distortion of lower symmetry was looked for, except any that an order of spins or orbitals brings, so the crystal may be unstable against one.", "The values with spin–orbit coupling rest on a further run, with no atom moved. All the others leave it out.", "The hull is built from a list of measured and predicted phases of these elements, in the same method. Most of those were relaxed by a learned potential and then loosely by DFT, which in a few left the potential's cell as it was.", "The states at the Fermi level are averaged over about 0.1 eV.", "Our list of phases has no other structure of this formula, so none was compared.", "Nearly all the compounds of Fr from which the hull is built are copies of like elements' compounds, so a missing competing phase is likelier than usual.", "r²SCAN puts grey tin, the reference for Sn, about 0.1 eV per atom too far below white tin, the metal (against the real difference in Mehl et al., arXiv:2010.07168). So a metal's formation energy can be about 0.1 eV too high for each Sn atom, as our fit to measured intermetallics also finds, with a wide scatter. That changes its energy above the hull only where elemental Sn is a competing phase.", "Francium has no stable isotope, so this crystal is radioactive."], "structure": {"origin_choice": 2, "cell": {"a": 5.346, "c": 9.115}, "sites": [["Fr", "2c", 0.25, 0.25, 0.3394], ["Pb", "2a", 0.75, 0.25, 0], ["Sn", "2c", 0.25, 0.25, 0.8169]], "relaxed_in": "r²SCAN", "before_relaxation": {"source": "a guess, made by putting other elements into another crystal's structure, with its cell estimated from like compounds, by learned potentials and a fit to DFT's volumes", "space_group": "P4/nmm", "origin_choice": 2, "cell": {"a": 5.416, "c": 9.043}, "sites": [["Fr", "2c", 0.25, 0.25, 0.3369], ["Pb", "2a", 0.75, 0.25, 0], ["Sn", "2c", 0.25, 0.25, 0.8103]]}}, "values": {"formation_energy_eV_per_atom": -0.261, "energy_above_hull_meV_per_atom": 31, "band_gap_eV": 0.0, "states_at_fermi_level_per_eV_per_atom": 0.23, "unenhanced_sommerfeld_coefficient_mJ_per_K2_per_mol_of_atoms": 0.55, "density_g_per_cm3": 7.0, "volume_Å3_per_atom": 43.41, "magnetic_order": "none", "formation_energy_with_spin_orbit_eV_per_atom": -0.265, "band_gap_with_spin_orbit_eV": 0.0, "states_at_fermi_level_with_spin_orbit_per_eV_per_atom": 0.29, "dimensions_of_bonding": 3, "is_polar": false, "nearest_neighbours_Å": {"Pb–Sn": 3.15, "Fr–Sn": 4.04}, "neighbours": {"Fr": "6 Sn (4 at 4.04, 1 at 4.35 and 1 at 4.76 Å), 4 Pb at 4.09 Å and 4 Fr at 4.78 Å", "Pb": "4 Sn at 3.15 Å, 4 Pb at 3.78 Å and 4 Fr at 4.09 Å", "Sn": "4 Pb at 3.15 Å and 5 Fr (4 at 4.04 and 1 at 4.35 Å) [1 more Fr at 4.76 Å]"}, "lowest_mixture_of_other_formulas": [{"formula": "Fr4Pb9", "space_group": "P2_1/c", "share_of_atoms": 0.481, "formation_energy_eV_per_atom": -0.3, "structure_is_by_analogy": true}, {"formula": "FrSn", "space_group": "P-43n", "share_of_atoms": 0.308, "formation_energy_eV_per_atom": -0.36, "structure_is_by_analogy": true}, {"formula": "Fr4Sn23", "space_group": "Pm-3n", "share_of_atoms": 0.21, "formation_energy_eV_per_atom": -0.175, "structure_is_by_analogy": true}], "energy_above_that_mixture_meV_per_atom": 31}, "notes_on_the_results": {"notes": ["The formation energy is relative to bcc Fr (a calculated form, as the solid has never been made), fcc Pb and grey Sn.", "The relaxed crystal is itself among the listed phases, one built by analogy with a form of CsPbSn.", "No moments survive from a start with parallel spins."]}, "run_times": {"relaxation_and_ground_state": ["The learned potential PET-MAD, first guess at the structure, which DFT may not use (6 atoms): 10 s on 4 vCPUs (AMD EPYC).", "r²SCAN single point, 3 runs (6 atoms): from 20 s (128 k-points, light settings) to 53 s (128 k-points, spin-polarised, light settings) on 4 vCPUs (Intel Xeon), summing to 1.7 min.", "r²SCAN relaxation (6 atoms, 150 k-points, 6 steps): 98 s on 4 vCPUs (Intel Xeon).", "r²SCAN relaxation (6 atoms, 384 k-points, 4 steps): 38 s on 16 vCPUs (Intel Xeon).", "r²SCAN single point with band energies (6 atoms, 192 k-points, bands at 97 k-points): 78 s on 4 vCPUs (Intel Xeon).", "r²SCAN single point with density of states (6 atoms, 64 k-points, 512-point k-mesh for the density of states): 35 s on 4 vCPUs (Intel Xeon).", "r²SCAN+SOC single point with density of states (6 atoms, 64 k-points, 512-point k-mesh for the density of states): 38 s on 16 vCPUs (AMD EPYC).", "Together these used 42 vCPU-minutes."]}}